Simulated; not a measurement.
{"formula": "Kr", "space_group": "P6_3/mmc", "property": "band gap", "method": {"name": "HSE06, without phonons or spin–orbit coupling, but for the values that name the coupling", "program": "dft", "known_error": "In our tests on crystals of molecules or rare-gas atoms, HSE06's gap was 2 to 4.6 eV narrower than our G₀W₀'s and 3.8 narrower than one measured band gap, though 0.3 above one edge of absorption."}, "notes": ["The change that spin–orbit coupling makes to the gap is from HSE06 made self-consistent with it."], "structure": {"cell": {"a": 3.944, "c": 6.439}, "sites": [["Kr", "2c", "1/3", "2/3", 0.25]], "relaxed_in": "r²SCAN+rVV10", "starting_structure": "a measured one from the Crystallography Open Database"}, "values": {"band_gap_eV": 8.68, "gap_type": "direct", "valence_top_at": "Γ", "conduction_bottom_at": "Γ", "least_direct_gap_eV": 8.68, "band_gap_with_spin_orbit_eV": 8.44, "least_direct_gap_with_spin_orbit_eV": 8.44}, "measured": ["Measured on Kr (solid, Fm-3m): band gap 11.7 eV.", "Measured on Kr (solid, Fm-3m): band gap 11.7 eV (20 K, optical absorption).", "Measured on Kr (solid): band gap 11.6 eV (ionization to conduction band bottom).", "Measured on Kr (solid, Fm-3m): band gap 11.61 eV.", "Measured on Kr (solid, Fm-3m): band gap 11.62 eV (4.2 K, exciton absorption series limit).", "Measured on Kr (Fm-3m): band gap 11.6 eV (exciton series limit in absorption and reflection)."], "ground_state": {"method": "r²SCAN+rVV10", "program": "dft", "energy_above_hull_meV_per_atom": 0, "band_gap_eV": 7.95, "magnetic_order": "none"}, "run_times": {"this_property": ["HSE06 single point with band energies (2 atoms, 75 k-points, bands at 4 k-points): 6 s on 16 vCPUs (Intel Xeon).", "r²SCAN+SOC single point with band energies (2 atoms, 75 k-points, with a search for the band edges over many further k-points): 7 s on 4 vCPUs (Intel Xeon).", "HSE06+SOC single point (2 atoms, 75 k-points): 15 s on 16 vCPUs (Intel Xeon).", "r²SCAN single point, 2 runs (2 atoms): 5 s (144 k-points) and 6 s (600 k-points) on 4 vCPUs (Intel Xeon).", "r²SCAN single point with band energies, 2 runs (2 atoms, 144 k-points): 4 s (bands at 88 k-points) and 4 s (bands at 3 k-points) on 4 vCPUs (Intel Xeon).", "Together these used 7.3 vCPU-minutes."]}}